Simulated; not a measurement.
{"formula": "PtInSn", "space_group": "F-43m", "property": "plasma frequency and Fermi velocity", "method": {"name": "r²SCAN", "program": "The DFT code and BoltzTraP2 26.3.1", "known_error": "In our tests on 28 metals, its plasma frequencies missed the measured ones by 13% in the median and were mostly too high, most of all in the magnets Fe and FeSn, at 1.7 and 2.6 times the measured."}, "notes": ["BoltzTraP2 interpolated the bands from 120 irreducible k-points. The sums over the Fermi surface are at 300 K, without spin–orbit coupling. The plasma frequency is Drude's, unscreened. All electrons are taken to have one mean free path λ, which isn't calculated. Correlations that make electrons heavier are left out."], "structure": {"cell": {"a": 6.429}, "sites": [["Pt", "4a", 0, 0, 0], ["In", "4c", 0.25, 0.25, 0.25], ["Sn", "4d", 0.75, 0.75, 0.75]], "relaxed_in": "r²SCAN", "starting_structure": "a calculated one from the Open Quantum Materials Database"}, "values": {"plasma_frequency_eV": 6.94, "rms_fermi_velocity_1e5_m_per_s": 11.7, "resistivity_times_mean_free_path_1e-16_ohm_m2": 12.4}, "ground_state": {"method": "r²SCAN", "program": "dft", "energy_above_hull_meV_per_atom": 0, "magnetic_order": "none"}, "notes_on_the_results": {"notes": ["On their own k-mesh, these sums have 0.30 states per eV and atom at the Fermi level."]}, "run_times": {"this_property": ["r²SCAN single point with band energies, 3 runs (3 atoms, 9×9×9 k-mesh): from 7 s (bands at 47 k-points) to 13 s (bands at 320 k-points) on 4 vCPUs (AMD EPYC), summing to 31 s.", "BoltzTraP2, band interpolation and Boltzmann transport, 2 runs (3 atoms, 4 bands): 9 s (120 irreducible k-points) and 10 s (47 irreducible k-points) on 4 vCPUs (AMD EPYC).", "Together these used 3.3 vCPU-minutes."]}}